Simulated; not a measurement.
{"formula": "Ga4As3N", "space_group": "P-43m", "property": "Bader charges", "method": {"name": "r²SCAN, with Bader's analysis of the density", "program": "our DFT code", "known_error": "In our tests on over 100 crystals, our DFT code's and VASP's mean charges of an element differed by 0.01 e in the median, and by about 0.3 e at most, in perchlorates, where our DFT code's match a calculation with all the electrons."}, "notes": ["A Bader charge is not an oxidation state: in a salt it's usually smaller, and in an alloy it also counts how the atoms share the space.", "Our own script averages the atoms' charges, and gives any maximum of the density on a bond between two like atoms of a non-metal or metalloid to those atoms.", "Electrons between the atoms, as in an electride, count as an atom's unless the density has a maximum there."], "caution": "The crystal's structure or ground state is in some doubt; see the notes after the results.", "values": {"mean_charges_e": {"Ga": 0.98, "As": -0.81, "N": -1.48}, "mean_basin_volumes_Å3": {"Ga": 14.5, "As": 27.0, "N": 16.1}}, "structure": {"cell": {"a": 5.374}, "sites": [["Ga", "4e", 0.2226, 0.2226, 0.2226], ["As", "3c", 0, 0.5, 0.5], ["N", "1a", 0, 0, 0]], "relaxed_in": "r²SCAN", "starting_structure": "an ordered model of a disordered alloy, made by putting other elements into a structure from the Materials Project or the Crystallography Open Database and relaxing it with the learned potential PET-OMat"}, "ground_state": {"method": "r²SCAN", "program": "our DFT code", "energy_above_hull_meV_per_atom": 221, "magnetic_order": "none"}, "notes_on_the_results": {"notes": ["The remaining notes are on the crystal's structure and ground state.", "The ground state's bands, in r²SCAN, touch or overlap only slightly, and that functional can close a real gap."]}, "run_times": {"this_property": ["Our DFT code, r²SCAN single point with Bader charges (8 atoms, 9×9×9 k-mesh): 17 s on 4 vCPUs (AMD EPYC)."]}}